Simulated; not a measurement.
{"formula": "Hf2Cu3", "space_group": "I4/mmm", "property": "Bader charges", "method": {"name": "r²SCAN, with Bader's analysis of the density", "program": "our DFT code", "known_error": "In our tests on over 100 crystals, our DFT code's and VASP's mean charges of an element differed by 0.01 e in the median, and by about 0.3 e at most, in perchlorates, where our DFT code's match a calculation with all the electrons."}, "notes": ["Sites are numbered by element in the order of the structure's list, and are given only where an element's atoms differ by 0.05 e or more.", "A Bader charge is not an oxidation state: in a salt it's usually smaller, and in an alloy it also counts how the atoms share the space.", "Our own script averages the atoms' charges, and gives any maximum of the density on a bond between two like atoms of a non-metal or metalloid to those atoms.", "Electrons between the atoms, as in an electride, count as an atom's unless the density has a maximum there.", "The values leave out spin–orbit coupling."], "caution": "The crystal's structure or ground state is in some doubt; see the notes after the results.", "structure": {"cell": {"a": 3.217, "c": 15.054}, "sites": [["Hf", "4e", 0, 0, 0.393], ["Cu", "2a", 0, 0, 0], ["Cu", "4e", 0, 0, 0.2099]], "relaxed_in": "r²SCAN", "starting_structure": "a calculated one from the Alexandria database"}, "values": {"mean_charges_e": {"Hf": 1.35, "Cu": -0.9}, "charges_of_unlike_sites_e": {"Cu1": -1.22, "Cu2": -0.74}, "mean_basin_volumes_Å3": {"Hf": 14.8, "Cu": 16.1}}, "ground_state": {"method": "r²SCAN", "program": "our DFT code", "energy_above_hull_meV_per_atom": 67, "magnetic_order": "antiferromagnetic", "kind_of_order_is_decided_in_this_method": false}, "notes_on_the_results": {"notes": ["The remaining notes are on the crystal's structure and ground state.", "Another structure of this formula, one built by analogy with a form of Ti₂Cu₃, in space group P4/nmm, lies 23 meV per atom below the crystal.", "The magnetic order is undecided, since the lowest states are too close to rank with confidence. DFT often gives a metal weak moments that the real one lacks, so this one's may not be real."]}, "run_times": {"this_property": ["Our DFT code, r²SCAN single point with Bader charges (10 atoms, 576 k-points, spin-polarised): 16 s on 16 vCPUs (AMD EPYC)."]}}